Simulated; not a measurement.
{"formula": "K3SmGa3B12S12I", "space_group": "P6_322", "property": "the f ion's valence, multiplet and levels, and the gap that they leave", "method": {"name": "the Hubbard-I limit, starting from the crystal as relaxed in r²SCAN", "program": "Elk 10.2.4; Quantum ESPRESSO 7.5 for the free ion's tabulated level and orbital", "run_in": "PBEsol", "as_run": ["Hubbard-I limit, from all-electron PBEsol without spin in Elk, with Sm's 4f electrons held in its core. The model omits their mixing with the bands, and their crystal field. The count is changed on every Sm at once, so a dilute one's levels may differ."], "by_quantity": ["band gap: PBEsol with Hubbard-I f levels", "effective moment of the f ion: the free ion's multiplets, at 300 K", "position of the lowest empty 4f level, valence of the f ion: Hubbard-I limit"], "in_general": "All-electron PBEsol holds the f electrons in the core. Half an electron more or fewer gives the energy to gain or lose one. The free ion's multiplets are added, scaled to the lanthanides' measured spectra (from memory) and ionisation energies (NIST). Mixing, crystal field and relaxation are left out. The loss energy is within 0.4 eV of EuO's and Ce₂O₃'s measured gaps, the gain energy 1 eV under Eu₂O₃'s (arXiv:1203.6771, cond-mat/0503667). Elk gives the crystal's levels, Quantum ESPRESSO the free ion's level and orbital, and TRIQS its multiplets. Our own scripts integrate the orbital's repulsion, add these up and choose the valence.", "caveats": ["PBEsol puts the filled bands too high.", "The f level, and any gap that it sets, moves by about 0.3 eV with the size of the sphere in which the f electrons are held.", "Our PAW files hold the 4f electrons of Sm in the core, as those of a trivalent ion, so its 4f moments and levels are left out unless a method treats that shell by name."]}, "notes": ["Hubbard-I limit, from all-electron PBEsol without spin in Elk, with Sm's 4f electrons held in its core. The model omits their mixing with the bands, and their crystal field. The count is changed on every Sm at once, so a dilute one's levels may differ."], "structure": {"cell": {"a": 12.94, "c": 9.311}, "sites": [["K", "6g", 0.782, 0, 0], ["Sm", "2c", "1/3", "2/3", 0.25], ["Ga", "6g", 0.4601, 0, 0], ["B", "12i", 0.2047, 0.5365, 0.7842], ["B", "12i", 0.2527, 0.5889, 0.6064], ["S", "12i", 0.0671, 0.3936, 0.8212], ["S", "12i", 0.1589, 0.5072, 0.447], ["I", "2b", 0, 0, 0.25]], "relaxed_in": "r²SCAN", "starting_structure": "a measured one from the Crystallography Open Database"}, "values": {"f_ion's_valence_in_the_Hubbard-I_limit": 3, "energy_to_lift_an_f_electron_into_the_empty_bands_in_the_Hubbard-I_limit_in_eV": 7.2, "energy_to_bring_an_electron_from_the_filled_bands_into_the_f_shell_in_the_Hubbard-I_limit_in_eV": 1.7, "gap_in_the_Hubbard-I_limit_where_it_is_zero_or_a_4f_level_sets_it_in_eV": 1.7, "PBEsol_gap_of_the_bands_other_than_f_at_the_valence_in_the_Hubbard-I_limit_in_eV": 2.3, "free_f_ion's_effective_moment_at_300_K_in_μB": 1.6}, "notes_on_the_results": {"notes": ["Sm is trivalent here, with five 4f electrons. For each Sm, it would cost 7.2 eV to lift one into the empty bands and 1.7 eV to bring one in from the filled bands.", "With trivalent Sm, the other bands have a gap of 2.3 eV, which PBEsol usually makes 1 to 2 eV too small. PBEsol puts the filled bands too high. With Eu³⁺ filling the cells of 15 hosts, the cost of gaining an electron came out 0.2 to 2 eV under the peak of its charge-transfer absorption in them (Dorenbos, J. Mater. Chem. C 11, 8129, 2023), and least so beside Ti, V or S. The smallest gap is that from the filled bands to 4f, here 1.7 eV.", "Before rounding, the two costs add up to 8.8 eV. Of that, 2.3 eV is the bands' gap, and −0.3 eV comes from Hund's rules and spin–orbit coupling. The other 6.8 eV is mostly the screened repulsion U between evenly spread 4f electrons, and partly the Fermi level's shift as the other bands fill or empty.", "The free ion's ground multiplet is ⁶H5/2, with g = 0.30 and a saturated moment of 0.7 μB, and the next lies 135 meV higher. Its effective moment at 300 K is 1.6 μB, against 0.9 from that multiplet alone.", "Leaving the ion in an excited multiplet gives further strong peaks, which cost up to 2.7 eV more in photoemission, and up to 3.5 eV more in inverse photoemission."]}, "run_times": {"this_calculation": ["Elk, PBEsol all-electron ground state with f electrons in the core, 3 runs (64 atoms): 2.0 to 2.5 h each on 16 vCPUs, summing to 6.8 h."]}}